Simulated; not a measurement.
{"formula": "Mg2CdZnS4", "space_group": "I-42m", "property": "point defect", "of": {"defect": "Mg on Zn's site"}, "method": {"name": "DD-RSH-CAM supercell at one k-point, with the atoms held where r²SCAN left them after a search in PBEsol, and corrected for its size", "program": "VASP 6.6.1, with our DFT code for the band gap and the permittivities, and pydefect 0.10.1 for the correction", "known_error": "This sort of defect wasn't checked systematically, but donors' levels deeper than 0.1 eV were 0.4 eV from measured ones on average, and anion vacancies' 0.2 eV."}, "notes": ["Charges from +2 to −2 were calculated, in a supercell of 48 atoms whose images lie 10.6 Å apart. There, at one mean-value k-point, away from Γ, VASP relaxed 16 defect structures with PBEsol, and then, with r²SCAN, the best at each charge that the defect held. A relaxation stops, often at its first step in the second functional, once it is predicted to gain under 4 meV more in the first or 8 meV in the second, and that gain is counted. One that runs out of steps may have up to 50 meV left. The size correction (after Kumagai and Oba) uses a static permittivity of 7.4 to 7.5 by axis.", "An electron that might trap itself beside it wasn't sought. This Mg has no valence electron left to give once the defect's charge is 0, so at +2 the further holes are on the host's atoms. Only the nearest neighbours are listed, so longer bonds may be left out.", "The remaining notes are on the crystal's structure and ground state.", "The gap in r²SCAN is typically 20 to 30% too narrow, by our tests."], "structure": {"cell": {"a": 5.669, "c": 11.184}, "sites": [["Mg", "4d", 0, 0.5, 0.25], ["Cd", "2a", 0, 0, 0], ["Zn", "2b", 0, 0, 0.5], ["S", "8i", 0.2348, 0.2348, 0.3748]], "relaxed_in": "r²SCAN", "starting_structure": "a calculated one from the Alexandria database"}, "values": {"host_band_gap_eV": 4.31, "stable_charges": [2, 0], "further_charges_may_be_stable": true, "transition_levels": [{"charges": "+2/0", "above_valence_band_eV": 0.44, "below_conduction_band_eV": 3.86}]}, "ground_state": {"method": "r²SCAN", "program": "our DFT code", "energy_above_hull_meV_per_atom": 22, "magnetic_order": "none"}, "notes_on_the_results": {"notes": ["VASP then ran DD-RSH-CAM on two of the defect's structures and on the perfect cell, with the atoms held. Those are the states that were stable in r²SCAN or might become so, and the hybrid hasn't tested any other charge. The valence-band top is the perfect cell's highest level, moved by r²SCAN's step from its k-point to the true top, and the gap of 4.3 eV is DD-RSH-CAM's by our DFT code. DD-RSH-CAM's share of exact exchange falls from 100% at short range to 22% at long range, which is the inverse of the crystal's electronic permittivity, and is half way between at 0.4 Å.", "As the Fermi level rises through the gap, the defect's charge goes from +2 to 0. (+2/0) lies 0.44 eV above the valence-band top and 3.86 eV below the conduction-band bottom. It takes more than one electron at once, and there the charge +1 lies at most 0.44 eV higher (which is what a free hole adds to the charge of 0), so the size of any negative U isn't known. No negative state was found to be stable in the gap.", "Counting from the valence-band top, the study from r²SCAN's energies, in HSE06's gap of 3.5 eV, has no level in the gap.", "At a charge of 0, it has 4 S at 2.44 Å, where Zn had 4 S at 2.35 Å. At a charge of +2, it has 4 S at 2.33 to 2.47 Å, where Zn had 4 S at 2.35 Å, and lies 0.5 Å off the site, and 2 S atoms have moved 0.9 Å off their sites, and two S have formed a bond of 2.13 Å."]}, "run_times": {"this_property": ["Our DFT code, r²SCAN DFPT permittivity and Born charges with their ground state (8 atoms, 75 k-points, further k-points of its own for the field's response): 24 s on 4 vCPUs (AMD EPYC).", "Our DFT code, RPA@r²SCAN dielectric matrix at one q-point with its ground state (8 atoms, 4 k-points, 750 empty bands, 150 eV screening cutoff): 9 s on 16 vCPUs (AMD EPYC).", "Our DFT code, DD-RSH-CAM single point (8 atoms, 75 k-points): 41 s on 16 vCPUs (Intel Xeon Platinum 8259CL).", "Our DFT code, r²SCAN single point (8 atoms, 75 k-points): 8 s on 4 vCPUs (AMD EPYC).", "Our DFT code, HSE06 single point (8 atoms, 75 k-points): 28 s on 16 vCPUs (AMD EPYC).", "Our DFT code, r²SCAN single point with band energies (8 atoms, 5×5×5 k-mesh, bands at 4 k-points): 10 s on 4 vCPUs (AMD EPYC).", "Our DFT code, r²SCAN DFPT Γ-point phonons, permittivity and Born charges with their ground state (8 atoms, 75 k-points, further k-points of its own for the field's response): 15 s on 16 vCPUs (AMD EPYC).", "pydefect, finite-size charge corrections, 18 runs: 2 to 4 s each on 4 vCPUs, summing to 45 s.", "Its runs, timed or not, include those on the perfect crystal, and the semilocal search for the defect's structures."]}}